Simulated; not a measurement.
{"formula": "AlN", "space_group": "P6_3mc", "property": "point defect", "of": {"defect": "Mg on Al's site"}, "method": {"name": "HSE06 supercell at one k-point, with the atoms relaxed from where r²SCAN left them after a search in PBEsol, and corrected for its size, with r²SCAN's changes of energy in a larger supercell of 156 atoms", "program": "VASP 6.6.1, with our DFT code for the band gap and the permittivities, and pydefect 0.10.1 for the correction", "known_error": "Only two deep acceptors' levels were checked, which were 0.06 and 0.13 eV deeper than measured; it binds localised holes less deeply than our study in r²SCAN, by up to 2 eV in the widest gaps; those tests had no larger supercell and no relaxation in the hybrid."}, "notes": ["Charges from +1 to −1 were calculated, in a supercell of 64 atoms whose images lie 9.6 Å apart. There, at one mean-value k-point, away from Γ, VASP relaxed eleven defect structures with PBEsol, and then, with r²SCAN, the best at each charge that the defect held. A relaxation stops, often at its first step in the second functional, once it is predicted to gain under 4 meV more in the first or 8 meV in the second, and that gain is counted. One that runs out of steps may have up to 50 meV left. The size correction (after Kumagai and Oba) uses a static permittivity of 7.7 to 9.1 by axis.", "Only the nearest neighbours are listed, so longer bonds may be left out.", "The remaining notes are on the crystal's structure and ground state.", "The gap in r²SCAN is typically 20 to 30% too narrow, by our tests."], "caution": "Some of these results are doubtful; see the notes after them.", "values": {"host_band_gap_eV": 5.6, "stable_charges": [0, -1], "further_charges_may_be_stable": true, "transition_levels": [{"charges": "0/-1", "above_valence_band_eV": 0.68, "below_conduction_band_eV": 4.92}], "capture_of_a_carrier": {"charge_before": 0, "captures": "electron", "zero_phonon_line_eV": 4.92, "relaxation_energy_eV": 0.71, "mean_phonon_energy_meV": 76, "huang_rhys_factor": 9.2, "classical_barrier_to_nonradiative_capture_eV": 6.29, "emission_peak_if_radiative_eV": 4.21, "emission_width_at_300_K_eV": 0.58}}, "measured": ["Measured on AlN (wurtzite, P63mc): defect level above the valence band 510 meV (for Mg, acceptor activation energy).", "Measured on AlN (P63mc): defect level above the valence band 630 meV (for Mg, acceptor).", "Measured on AlN (P63mc): defect level above the valence band 630 meV (for Mg, acceptor activation energy).", "Measured on AlN (P63mc): defect level above the valence band 630 meV, or 0.63 eV (for Mg, acceptor).", "Measured on AlN (wurtzite, P63mc): defect level above the valence band 0.51 eV (for Mg, acceptor)."], "structure": {"cell": {"a": 3.107, "c": 4.979}, "sites": [["Al", "2b", "1/3", "2/3", 0], ["N", "2b", "1/3", "2/3", 0.3816]], "relaxed_in": "r²SCAN", "starting_structure": "a measured one from the Crystallography Open Database"}, "ground_state": {"method": "r²SCAN", "program": "our DFT code", "energy_above_hull_meV_per_atom": 0, "magnetic_order": "none"}, "notes_on_the_results": {"notes": ["VASP then relaxed the perfect cell and four of the defect's structures in HSE06, on the same lattice. The perfect cell's atoms hardly moved. The valence-band top is the perfect cell's highest level, moved by r²SCAN's step from its k-point to the true top, and the gap of 5.6 eV is HSE06's by our DFT code.", "With r²SCAN, VASP also relaxed the states that are stable or nearly so in a larger supercell, of 156 atoms whose images lie 12.3 Å apart, and corrected them likewise. That changed their energies by +0.02 eV at 0 and −0.01 eV at −1. HSE06 wasn't run in that cell, and its energies at those charges are given the same changes.", "As the Fermi level rises through the gap, the defect's charge goes from 0 to −1. (0/−1) lies 0.68 eV above the valence-band top and 4.92 eV below the conduction-band bottom. No positive state was found to be stable in the gap (but no starting structure put a second hole into the first one's distortion).", "Counting from the valence-band top, the study from r²SCAN's energies, in the same gap, has (0/−1) at 1.00 eV. That study's energy at a charge of 0 isn't plain r²SCAN's, whose self-interaction tends to spread a carrier. The trapped hole's energy is taken from its orbital, as calculated in the same structure without that carrier.", "At a charge of −1, it has 4 N at 2.02 to 2.05 Å, where Al had 4 N at 1.89 Å. At a charge of 0, with one unpaired electron and 58% of the atoms' spin on one N, it has 4 N at 1.99 to 2.21 Å, where Al had 4 N at 1.89 Å.", "The defect's own relaxation in HSE06 gained 0.01 eV at +1, 0.12 eV at 0 and 0.00 eV at −1. With self-interaction taken out, the study in r²SCAN traps a hole 1.00 eV from the valence-band top, at a charge of 0. Methods can differ by half an eV or more on such a carrier, even on one structure.", "At a charge of 0 the defect can capture an electron from the conduction-band bottom, which frees 4.92 eV. The atoms then move, by 1.0 amu^½ Å in mass-weighted distance, and give 0.71 eV to phonons, so the emission peaks at 4.21 eV. Of that relaxation, 0.23 eV is the correction for the cell's size, mostly for the ions' polarisation beyond it. The motion and its forces are only those within the cell. By the forces that set off that motion, the phonons' mean energy is 76 meV, and so the Huang–Rhys factor is 9.2. That makes the band 0.55 eV wide at half its height in the cold, and 0.58 eV at 300 K. The two states' parabolas cross 6.3 eV up, which is the classical barrier to capture without light. Any error in HSE06's gap passes into these energies. Stiff modes rule the phonons' mean energy, so the Huang–Rhys factor is a lower bound. In our one test, HSE06 put the emission of C in GaN 0.6 eV too low.", "HSE06 often makes so wide a gap too narrow, by a few tenths of an eV or, in the widest, by over 2 eV, so levels may lie further from one edge or both than is given, and one just inside the true gap may be missed.", "The remaining notes are on the crystal's structure and ground state.", "Only estimates put some other structures of this formula higher, so one may still be lower. They rest partly on a stored DFT result in our DFT code's r²SCAN, and partly on structures that a learned potential relaxed, and DFT didn't."]}, "run_times": {"this_property": ["Our DFT code, r²SCAN single point (4 atoms, 320 k-points): 4 s on 4 vCPUs (AMD EPYC).", "Our DFT code, HSE06 single point (4 atoms, 144 k-points): 3 s on 16 vCPUs (AMD EPYC).", "Our DFT code, r²SCAN single point with band energies (4 atoms, 600 k-points, bands at 4 k-points): 4 s on 4 vCPUs (AMD EPYC).", "Our DFT code, r²SCAN DFPT Γ-point phonons, permittivity and Born charges with their ground state (4 atoms, 320 k-points, 320-point k-mesh for the density and further k-points of its own for the field's response): 8 s on 4 vCPUs (Intel Xeon).", "pydefect, finite-size charge corrections, 18 runs: 2 to 3 s each on 4 vCPUs, summing to 37 s.", "Its runs, timed or not, include those on the perfect crystal, and the semilocal search for the defect's structures."]}}